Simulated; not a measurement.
{"formula": "BaTi8O16", "space_group": "P-1", "property": "Bader charges", "method": {"name": "r²SCAN+U (U = 1.4 eV on Ti), with Bader's analysis of the density", "program": "our DFT code", "known_error": "In our tests on over 100 crystals, our DFT code's and VASP's mean charges of an element differed by 0.01 e in the median, and by about 0.3 e at most, in perchlorates, where our DFT code's match a calculation with all the electrons."}, "notes": ["Sites are numbered by element in the order of the structure's list, and are given only where an element's atoms differ by 0.05 e or more.", "A Bader charge is not an oxidation state: in a salt it's usually smaller, and in an alloy it also counts how the atoms share the space.", "Our own script averages the atoms' charges, and gives any maximum of the density on a bond between two like atoms of a non-metal or metalloid to those atoms.", "The remaining notes are on the crystal's structure and ground state.", "r²SCAN+U can choose the wrong magnetic order, or give one to a crystal that really has none.", "A U can give moments to a compound with one d electron that really has none, as it does the metal SrVO₃, and VO₂, whose ions really pair."], "values": {"mean_charges_e": {"Ba": 1.73, "Ti": 2.31, "O": -1.26}, "charges_of_unlike_sites_e": {"Ti1": 2.34, "Ti2": 2.37, "Ti3": 2.38, "Ti4": 2.13}, "mean_basin_volumes_Å3": {"Ba": 26.4, "Ti": 7.1, "O": 13.6}}, "structure": {"cell": {"a": 5.961, "b": 7.241, "c": 7.427, "alpha": 89.74, "beta": 78.45, "gamma": 78.26}, "sites": [["Ba", "1a", 0, 0, 0], ["Ti", "2i", 0.0716, 0.5082, 0.1797], ["Ti", "2i", 0.17, 0.808, 0.5109], ["Ti", "2i", 0.3415, 0.1812, 0.4618], ["Ti", "2i", 0.4178, 0.4886, 0.8203], ["O", "2i", 0.0258, 0.2996, 0.6168], ["O", "2i", 0.1482, 0.0382, 0.3587], ["O", "2i", 0.1517, 0.6478, 0.7161], ["O", "2i", 0.1612, 0.3508, 0.9505], ["O", "2i", 0.3135, 0.6408, 0.0531], ["O", "2i", 0.3288, 0.3662, 0.2882], ["O", "2i", 0.3478, 0.9585, 0.6391], ["O", "2i", 0.4812, 0.6964, 0.3904]], "relaxed_in": "r²SCAN+U (U = 1.4 eV on Ti)", "starting_structure": "a calculated one from the Alexandria database"}, "ground_state": {"method": "r²SCAN+U", "program": "our DFT code", "energy_above_hull_meV_per_atom": 3, "magnetic_order": "antiferromagnetic"}, "notes_on_the_results": {"notes": ["The basins leave out 2% of the cell, where the density is under 0.001 electrons per bohr³."]}, "run_times": {"this_property": ["Our DFT code, r²SCAN+U single point with Bader charges (50 atoms, 72 k-points, spin-polarised): 2.2 min on 16 vCPUs (AMD EPYC)."]}}